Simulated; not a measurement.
{"formula": "C3H5LiO4", "space_group": "P2_1/c", "property": "one free layer's structure and bands, and the energy to peel it off the crystal", "method": {"name": "r²SCAN+rVV10, with HSE06 for the gap that is marked so", "program": "dft", "known_error": "In our tests its exfoliation energies lay within the wide scatter of measurements for three crystals and 35% under the one measurement for a fourth, the gaps of 11 monolayers were on average a fifth narrower than tunnelling spectra give on a substrate (which itself narrows them), and the ionisation energies of three dichalcogenides were within 0.15 eV of the usual values on a substrate, so that with the narrow gaps their affinities came out 0.4 to 0.6 eV too large, while wide-gap BN's ionisation energy was 1.5 eV too small. Those tests were all without HSE06."}, "notes": ["Energies are for each Å² that the layer has in the crystal.", "The layers touch through hydrogen atoms and may be held by hydrogen bonds, which hold none of the crystals in our tests.", "X lies along the layer's a, and Y along its b.", "The layer's values leave out spin–orbit coupling.", "The shortest contact between the crystal's layers is H–O.", "The layer was relaxed with about 14 Å of vacuum between its images, keeping its symmetry, and wasn't tested for distortions or unstable vibrations. Its cell is converged to about 0.3% by its stress, with any steps made between relaxations in fixed cells.", "The space group and the ground state are the bulk crystal's, as are the sizes of the errors in the later notes, though their warnings about the method hold for the layer too.", "The remaining notes are on the crystal's structure and ground state.", "The gap in r²SCAN+rVV10 is typically 20 to 30% too narrow, by our tests."], "caution": "Some of these results are doubtful; see the notes after them.", "structure": {"free_layer": {"layer_group_in_its_standard_setting": "p2_1/b11", "cell": {"a": 9.678, "b": 11.279, "gamma": 90.0}, "columns": ["element", "x", "y", "height_Å"], "atoms": [["Li", 0.3005, 0.635, -0.014], ["Li", 0.8005, 0.865, -0.014], ["Li", 0.1995, 0.135, 0.014], ["Li", 0.6995, 0.365, 0.014], ["H", 0.2215, 0.3385, -1.722], ["H", 0.7215, 0.1615, -1.722], ["H", 0.1255, 0.473, -1.657], ["H", 0.6255, 0.027, -1.657], ["H", 0.2203, 0.8366, -1.064], ["H", 0.7203, 0.6634, -1.064], ["H", 0.4307, 0.9404, -0.692], ["H", 0.9307, 0.5596, -0.692], ["H", 0.3891, 0.4179, -0.659], ["H", 0.8891, 0.0821, -0.659], ["H", 0.1109, 0.9179, 0.659], ["H", 0.6109, 0.5821, 0.659], ["H", 0.0693, 0.4404, 0.692], ["H", 0.5693, 0.0596, 0.692], ["H", 0.2797, 0.3366, 1.064], ["H", 0.7797, 0.1634, 1.064], ["H", 0.3745, 0.973, 1.657], ["H", 0.8745, 0.527, 1.657], ["H", 0.2785, 0.8385, 1.722], ["H", 0.7785, 0.6615, 1.722], ["C", 0.1903, 0.4124, -1.081], ["C", 0.6903, 0.0876, -1.081], ["C", 0.4888, 0.2099, -0.394], ["C", 0.9888, 0.29, -0.394], ["C", 0.3917, 0.8654, -0.115], ["C", 0.8917, 0.6346, -0.115], ["C", 0.1083, 0.3654, 0.115], ["C", 0.6083, 0.1346, 0.115], ["C", 0.0112, 0.71, 0.394], ["C", 0.5112, 0.7901, 0.394], ["C", 0.3097, 0.9124, 1.081], ["C", 0.8097, 0.5876, 1.081], ["O", 0.3054, 0.7932, -0.94], ["O", 0.8054, 0.7068, -0.94], ["O", 0.3803, 0.1576, -0.71], ["O", 0.8803, 0.3424, -0.71], ["O", 0.3095, 0.4739, -0.629], ["O", 0.8095, 0.0261, -0.629], ["O", 0.0123, 0.1796, -0.492], ["O", 0.5123, 0.3204, -0.492], ["O", 0.4877, 0.6796, 0.492], ["O", 0.9877, 0.8204, 0.492], ["O", 0.1905, 0.9739, 0.629], ["O", 0.6905, 0.5261, 0.629], ["O", 0.1197, 0.6576, 0.71], ["O", 0.6197, 0.8424, 0.71], ["O", 0.1946, 0.2932, 0.94], ["O", 0.6946, 0.2068, 0.94]], "relaxed_in": "r²SCAN+rVV10"}, "bulk_crystal": {"cell": {"a": 4.982, "b": 11.395, "c": 8.69, "beta": 106.86}, "sites": [["Li", "4e", 0.1816, 0.1004, 0.2222], ["H", "4e", 0.2181, 0.61, 0.644], ["H", "4e", 0.2963, 0.0921, 0.7637], ["H", "4e", 0.3052, 0.6956, 0.232], ["H", "4e", 0.3383, 0.0241, 0.5885], ["H", "4e", 0.4475, 0.7105, 0.9757], ["C", "4e", 0.1176, 0.2366, 0.4913], ["C", "4e", 0.4238, 0.0909, 0.6797], ["C", "4e", 0.4113, 0.211, 0.6006], ["O", "4e", -0.0104, 0.175, 0.0215], ["O", "4e", 0.0205, 0.1673, 0.3757], ["O", "4e", 0.294, 0.5599, 0.7397], ["O", "4e", 0.5111, 0.6992, 0.2825]], "relaxed_in": "r²SCAN+rVV10", "starting_structure": "a measured one from the Crystallography Open Database"}}, "values": {"exfoliation_energy_meV_per_Å2": 27.2, "exfoliation_energy_meV_per_atom": 52, "exfoliation_energy_without_relaxing_the_layer_meV_per_Å2": 66.0, "layer_band_gap_eV": 5.63, "layer_gap_is_direct": null, "layer_least_direct_gap_eV": 5.65, "layer_least_direct_gap_at": "Γ", "layer_band_gap_hse06_eV": 6.56, "layer_ionisation_energy_eV": 6.51, "layer_electron_affinity_eV": 0.88, "layer_magnetic_order": "none", "layer_thickness_between_outermost_nuclei_Å": 3.44, "layer_strain_when_freed_percent": {"least": -1.0, "greatest": 11.4}, "layer_spacing_in_the_crystal_Å": 4.77, "shortest_contact_between_layers_Å": 1.65}, "ground_state": {"method": "r²SCAN+rVV10", "program": "dft", "energy_above_hull_meV_per_atom": 155, "magnetic_order": "none"}, "notes_on_the_results": {"notes": ["The layer changes its shape when it's freed, with atoms moving by up to 2.2 Å.", "The layer's gap comes out indirect, with its valence top at X and its conduction bottom at Γ, but by under 0.1 eV, too little for the method to settle.", "In HSE06, by the DFT code, at the same positions and without spin–orbit coupling, the layer's gap is 6.56 eV, direct or nearly so. The crystal's gap in HSE06 is 6.85 eV.", "The lowest empty level lies so near the vacuum's that it may be a diffuse state, which spreads out from the layer's faces. Its depth, and so the gap and the affinity, can depend much on the functional."]}, "run_times": {"this_property": ["r²SCAN+rVV10 single point, 8 runs (52 atoms): from 10 s (36 k-points) to 14 s (6 k-points, cell with vacuum) on 16 vCPUs (AMD EPYC), summing to 92 s.", "r²SCAN+rVV10 relaxation in a fixed cell, 10 runs (52 atoms): from 23 s (6 k-points, cell with vacuum, 8 steps) to 74 s (6 k-points, cell with vacuum, 16 steps) on 16 vCPUs (AMD EPYC), summing to 6.5 min.", "r²SCAN+rVV10 single point with band energies, 2 runs (52 atoms, 6 k-points, cell with vacuum): 32 s (bands at 21 k-points) and 38 s (bands at 39 k-points) on 16 vCPUs (AMD EPYC).", "HSE06 single point with band energies (52 atoms, 4 k-points, bands at 2 k-points, cell with vacuum): 49 s on 32 vCPUs (AMD EPYC).", "HSE06 single point with band energies (52 atoms, 12 k-points, bands at 4 k-points): 33 s on 16 vCPUs (AMD EPYC).", "Together these used 3.0 vCPU-hours."]}}